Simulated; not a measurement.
{"formula": "C31H32BrN3O3", "space_group": "P1", "property": "orbital make-up of the electronic states", "method": {"name": "r²SCAN+rVV10, with Löwdin's projections of the states", "program": "our DFT code", "known_error": "In our tests on 61 crystals, our DFT code and VASP agreed within 0.05 eV on a centre and 1 point on a share nine times in ten, but another choice of orbitals often changes a share by 10 to 60% of itself, and typically moves a centre by 0.1 eV, or by 0.3 for an early metal's d and 0.7 for a metal's p."}, "notes": ["Our DFT code projects the states on free atoms' orbitals, made orthogonal by Löwdin's method, and our own script averages over energy, so counts and shares are approximate.", "A shell's centre is the mean energy of the middle 80% of its filled states, over all its element's atoms, and its marks are the means around their 10% and 90% points. Its count includes its share of the bonds, so a formally empty shell has one too.", "What a shell has below the lowest energy that is counted, as in the 2s bands of N, O and F, is left out, so its count can be short.", "Energies are from the valence-band top, and states are counted down to −12 eV. A shell may have gaps between its marks, so its centre is a mean and needn't be a level. Weight in a distant band can pull a mark far out, and the centre too.", "The shares of the highest filled and the lowest empty state are means over any states that are degenerate with them. Those within 0.3 eV can differ, since a flatter band nearby can outweigh that state.", "The rest of the states lies in shells that aren't named, such as most elements' outer s, or in no orbital, as between the atoms.", "These states are calculated without spin–orbit coupling, which would split Br 4p.", "The remaining notes are on the crystal's structure and ground state.", "In a crystal of molecules, the gap in r²SCAN+rVV10 was typically 35 to 45% narrower than by G₀W₀ in our tests."], "values": {"filled_shells": {"C 2p": {"electrons_per_atom": 2.8, "centre_eV": -4.98, "lower_mark_eV": -9.3, "upper_mark_eV": -1.3}, "H 1s": {"electrons_per_atom": 0.7, "centre_eV": -5.55, "lower_mark_eV": -10.0, "upper_mark_eV": -2.7}, "O 2p": {"electrons_per_atom": 4.4, "centre_eV": -3.74, "lower_mark_eV": -7.6, "upper_mark_eV": -0.7}, "N 2p": {"electrons_per_atom": 3.5, "centre_eV": -4.03, "lower_mark_eV": -9.7, "upper_mark_eV": -0.3}, "Br 4p": {"electrons_per_atom": 5.0, "centre_eV": -2.48, "lower_mark_eV": -5.5, "upper_mark_eV": -1.1}}, "shares_within_0.3_eV_of_the_valence_band_top_percent": {"C 2p": 36, "N 2p": 34, "H 1s": 10, "O 2p": 9, "Br 4p": 7, "the rest": 4}, "shares_within_0.3_eV_of_the_conduction_band_bottom_percent": {"C 2p": 83, "N 2p": 9, "O 2p": 2, "H 1s": 1, "the rest": 5}, "shares_of_the_highest_filled_state_percent": {"C 2p": 57, "Br 4p": 16, "N 2p": 13, "O 2p": 12, "H 1s": 1, "the rest": 1}, "shares_of_the_lowest_empty_state_percent": {"C 2p": 83, "N 2p": 9, "O 2p": 2, "H 1s": 1, "the rest": 6}}, "structure": {"cell": {"a": 7.707, "b": 9.279, "c": 9.648, "alpha": 90.07, "beta": 102.97, "gamma": 104.33}, "sites": [["C", "1a", 0, 0, 0], ["C", "1a", 0.0068, 0.2516, 0.4718], ["C", "1a", 0.0964, 0.6088, 0.1713], ["C", "1a", 0.1441, 0.6937, 0.4907], ["C", "1a", 0.1496, 0.3017, 0.7657], ["C", "1a", 0.1681, 0.8165, 0.0071], ["C", "1a", 0.2018, 0.6804, 0.0638], ["C", "1a", 0.2332, 0.4127, 0.2879], ["C", "1a", 0.2714, 0.2931, 0.6646], ["C", "1a", 0.2883, 0.6571, 0.4219], ["C", "1a", 0.3069, 0.3461, 0.4268], ["C", "1a", 0.3314, 0.628, 0.0186], ["C", "1a", 0.3748, 0.9241, 0.3462], ["C", "1a", 0.3869, 0.8439, 0.8771], ["C", "1a", 0.4183, 0.7888, 0.3753], ["C", "1a", 0.4266, 0.707, 0.9209], ["C", "1a", 0.4835, 0.9266, 0.7832], ["C", "1a", 0.4863, 0.0326, 0.2827], ["C", "1a", 0.5572, 0.6547, 0.8675], ["C", "1a", 0.5792, 0.7669, 0.3453], ["C", "1a", 0.5851, 0.2777, 0.0099], ["C", "1a", 0.6103, 0.8747, 0.7309], ["C", "1a", 0.6117, 0.367, 0.1329], ["C", "1a", 0.6438, 0.7377, 0.7731], ["C", "1a", 0.6439, 0.0085, 0.2503], ["C", "1a", 0.6919, 0.8753, 0.2836], ["C", "1a", 0.723, 0.3001, 0.9347], ["C", "1a", 0.7761, 0.4744, 0.1818], ["C", "1a", 0.8863, 0.4092, 0.9832], ["C", "1a", 0.8891, 0.2564, 0.5774], ["C", "1a", 0.9159, 0.4954, 0.1082], ["H", "1a", 0.0089, 0.1348, 0.451], ["H", "1a", 0.065, 0.5905, 0.5238], ["H", "1a", -0.0149, 0.0035, 0.8852], ["H", "1a", 0.0577, 0.6997, 0.2181], ["H", "1a", 0.1118, 0.0929, 0.0546], ["H", "1a", 0.0492, 0.7466, 0.4203], ["H", "1a", 0.1459, 0.4187, 0.7788], ["H", "1a", 0.211, 0.7691, 0.5848], ["H", "1a", 0.2007, 0.2627, 0.8698], ["H", "1a", 0.2506, 0.944, 0.3685], ["H", "1a", 0.2816, 0.177, 0.6532], ["H", "1a", 0.3114, 0.2331, 0.3957], ["H", "1a", 0.3705, 0.6011, 0.4997], ["H", "1a", 0.3626, 0.5256, 0.0575], ["H", "1a", 0.4098, 0.3644, 0.707], ["H", "1a", 0.4484, 0.408, 0.4765], ["H", "1a", 0.4467, 0.1348, 0.2552], ["H", "1a", 0.4527, 0.031, 0.7507], ["H", "1a", 0.4593, 0.1899, 0.9748], ["H", "1a", 0.5027, 0.3529, 0.1893], ["H", "1a", 0.5883, 0.5509, 0.9017], ["H", "1a", 0.6129, 0.6611, 0.3675], ["H", "1a", 0.684, 0.9382, 0.6584], ["H", "1a", 0.7071, 0.2317, 0.8394], ["H", "1a", 0.7279, 0.0927, 0.1986], ["H", "1a", 0.7531, 0.18, 0.5401], ["H", "1a", 0.8142, 0.8552, 0.2577], ["H", "1a", 0.7976, 0.5421, 0.2791], ["H", "1a", 0.872, 1.0041, 1.0278], ["H", "1a", 0.8728, 0.37, 0.5893], ["H", "1a", 0.9459, 0.2925, 0.3709], ["H", "1a", 0.9934, 0.4249, 0.9252], ["O", "1a", 0.0338, 0.8609, 0.0488], ["O", "1a", 0.1958, 0.3381, 0.1746], ["O", "1a", 0.9678, 0.2111, 0.7126], ["N", "1a", 0.1929, 0.3446, 0.5278], ["N", "1a", 0.2047, 0.5507, 0.2954], ["N", "1a", 0.2578, 0.8966, 0.922], ["Br", "1a", 0.8163, 0.6667, 0.6961]], "relaxed_in": "r²SCAN+rVV10", "starting_structure": "a measured one from the Crystallography Open Database"}, "ground_state": {"method": "r²SCAN+rVV10", "program": "our DFT code", "energy_above_hull_meV_per_atom": 206, "magnetic_order": "none"}, "notes_on_the_results": {"notes": ["The remaining notes are on the crystal's structure and ground state.", "Its volume ends 6% smaller than in the measured structure from which it began. The calculation leaves out thermal and zero-point expansion."]}, "run_times": {"this_property": ["Our DFT code, r²SCAN+rVV10 single point with density of states (70 atoms, 36 k-points, 336-point k-mesh for the density of states): 3.8 min on 16 vCPUs (AMD EPYC)."]}}